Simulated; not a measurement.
{"formula": "Ge(BF4)2", "space_group": "C2", "property": "electric field gradients and quadrupole couplings", "method": {"name": "r²SCAN+rVV10", "program": "dft", "known_error": "In our tests on 74 crystals, 83 quadrupole couplings of various elements lay typically 10% from the measured ones, and within 25% four times in five, though small ones can be far off."}, "notes": ["The gradients are for atoms at rest. Vzz is the tensor's principal value of largest size. A coupling is the size of eQVzz/h, for the isotope's tabulated quadrupole moment Q (Stone, IAEA, INDC(NDS)-0833, 2021). A site's number counts its element's sites in the structure's order.", "The remaining notes are on the crystal's structure and ground state.", "The gap of a halide in r²SCAN+rVV10 is typically 25 to 35% too narrow, by our tests."], "values": {"sites": {"Ge": {"Vzz_1e21_V_per_m2": -8.9, "asymmetry": 0.13, "isotope": "73Ge", "quadrupole_coupling_size_MHz": 42.2, "highest_NQR_line_MHz": 7.02}, "B": {"Vzz_1e21_V_per_m2": 0.96, "asymmetry": 0.78, "Vzz_axis": "towards a neighbouring F", "isotope": "11B", "quadrupole_coupling_size_MHz": 0.938, "highest_NQR_line_MHz": 0.514}, "F1": {"Vzz_1e21_V_per_m2": 15.1, "asymmetry": 0.44}, "F2": {"Vzz_1e21_V_per_m2": 14.5, "asymmetry": 0.09}, "F3": {"Vzz_1e21_V_per_m2": 14.3, "asymmetry": 0.29}, "F4": {"Vzz_1e21_V_per_m2": 15.8, "asymmetry": 0.09}}}, "structure": {"cell": {"a": 9.132, "b": 5.015, "c": 6.019, "beta": 112.21}, "sites": [["Ge", "2a", 0, 0, 0], ["B", "4c", 0.1973, 0.8234, 0.6903], ["F", "4c", 0.1269, 0.3123, 0.1818], ["F", "4c", 0.1367, 0.603, 0.7552], ["F", "4c", 0.1498, 0.0577, 0.7763], ["F", "4c", 0.1666, 0.8443, 0.4509]], "relaxed_in": "r²SCAN+rVV10", "starting_structure": "a guess, made by putting other elements into another crystal's structure, and relaxing or resizing it with learned potentials"}, "ground_state": {"method": "r²SCAN+rVV10", "program": "dft", "energy_above_hull_meV_per_atom": 1, "magnetic_order": "none"}, "notes_on_the_results": {"notes": ["By Löwdin's projections, B's p orbital along the axis of Vzz holds 0.51 electrons, and the two across it 0.52 each on average. These counts move charge from anions to cations, so they compare only between sites with like neighbours, and to about 0.03 electron. In our tests an imbalance of under 0.2 electron followed the gradient poorly."]}, "run_times": {"this_property": ["r²SCAN+rVV10 single point with electric field gradients (11 atoms, 288 k-points): 7 s on 16 vCPUs (AMD EPYC).", "r²SCAN+rVV10 single point (11 atoms, 288 k-points): 7 s on 16 vCPUs (AMD EPYC).", "Together these used 3.7 vCPU-minutes."]}}